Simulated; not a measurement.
{"formula": "Cu(NO3)2", "space_group": "Pmn2_1", "property": "shifts of the vibrations at Γ with pressure", "method": {"name": "harmonic modes at Γ, from force constants by displacements in r²SCAN, in cells with 2% less and more volume, with the shape and atoms relaxed, in the same magnetic order", "program": "The DFT code, with our own scripts for the modes and their slopes", "known_error": "We haven't tested a magnet's slopes against measurement, but in 14 insulators without moments, half of 62 measured slopes, all under 10 cm⁻¹ per GPa, were met within 0.4."}, "notes": ["A Grüneisen parameter is −d ln ν/d ln V, and a slope is that times the frequency over the bulk modulus, both at zero pressure and 0 K.", "Under 50 cm⁻¹ neither a Grüneisen parameter nor a slope counts as a value, since a small error in the forces can change them much.", "In our tests, two codes' Grüneisen parameters differed by up to 0.15 for lines above 170 cm⁻¹, and mostly by up to 0.4 for those from 90 to 150, and none under 90 was compared. For a line near 90 cm⁻¹ that pressure softens fast, they were −5.9 and −4.4.", "Polar modes are taken at their transverse frequencies.", "The remaining notes are on the crystal's structure and ground state.", "r²SCAN can choose the wrong magnetic order, or give one to a crystal that really has none."], "caution": "Some of these results are doubtful; see the notes after them.", "structure": {"cell": {"a": 11.124, "b": 5.077, "c": 8.361}, "sites": [["Cu", "4b", 0.249, 0.2259, 0], ["N", "2a", 0, 0.2296, 0.0412], ["N", "2a", 0, 0.7812, 0.4735], ["N", "4b", 0.2105, 0.23, 0.67], ["O", "2a", 0, 0.0483, 0.9463], ["O", "2a", 0, 0.6658, 0.6002], ["O", "4b", 0.0962, 0.332, 0.0951], ["O", "4b", 0.096, 0.8489, 0.401], ["O", "4b", 0.2015, 0.3799, 0.7896], ["O", "4b", 0.2118, 0.3202, 0.5339], ["O", "4b", 0.2182, 0.9838, 0.6949]], "relaxed_in": "r²SCAN", "starting_structure": "a calculated one from the Materials Project"}, "values": {"highest_mode_slope_cm-1_per_GPa": -1.1, "highest_mode_gruneisen_parameter": -0.01, "least_gruneisen_parameter_of_modes_from_50_cm-1": -0.02, "modes": [{"frequency_cm-1": 36, "symmetry": "B1", "allowed_in": "Raman and infrared", "gruneisen_parameter": null, "slope_cm-1_per_GPa": null, "kinetic_energy_and_motion": "O 47%, Cu 44%"}, {"frequency_cm-1": 40, "symmetry": "A2", "allowed_in": "Raman", "gruneisen_parameter": null, "slope_cm-1_per_GPa": null, "kinetic_energy_and_motion": "O 50%, Cu 40%"}, {"frequency_cm-1": 50, "symmetry": "B2", "allowed_in": "Raman and infrared", "gruneisen_parameter": null, "slope_cm-1_per_GPa": null, "kinetic_energy_and_motion": "O 93%; turns NO₃ groups"}, {"frequency_cm-1": 54, "symmetry": "A1", "allowed_in": "Raman and infrared", "gruneisen_parameter": 0.7, "slope_cm-1_per_GPa": 2.4, "kinetic_energy_and_motion": "O 62%, Cu 26%"}, {"frequency_cm-1": 58, "symmetry": "A2", "allowed_in": "Raman", "gruneisen_parameter": 1.5, "slope_cm-1_per_GPa": 5.5, "kinetic_energy_and_motion": "O 48%, Cu 43%"}, {"frequency_cm-1": 60, "symmetry": "B2", "allowed_in": "Raman and infrared", "gruneisen_parameter": 1.3, "slope_cm-1_per_GPa": 4.8, "kinetic_energy_and_motion": "O 76%; shifts NO₃ groups"}, {"frequency_cm-1": 60, "symmetry": "A1", "allowed_in": "Raman and infrared", "gruneisen_parameter": 0.3, "slope_cm-1_per_GPa": 1.0, "kinetic_energy_and_motion": "O 81%"}, {"frequency_cm-1": 72, "symmetry": "A1", "allowed_in": "Raman and infrared", "gruneisen_parameter": 2.6, "slope_cm-1_per_GPa": 11.9, "kinetic_energy_and_motion": "O 89%; turns NO₃ groups"}, {"frequency_cm-1": 79, "symmetry": "A2", "allowed_in": "Raman", "gruneisen_parameter": 0.3, "slope_cm-1_per_GPa": 1.4, "kinetic_energy_and_motion": "Cu 62%, O 34%"}, {"frequency_cm-1": 90, "symmetry": "A1", "allowed_in": "Raman and infrared", "gruneisen_parameter": 2.0, "slope_cm-1_per_GPa": 11.5, "kinetic_energy_and_motion": "O 84%"}, {"frequency_cm-1": 97, "symmetry": "B2", "allowed_in": "Raman and infrared", "gruneisen_parameter": 1.6, "slope_cm-1_per_GPa": 9.7, "kinetic_energy_and_motion": "O 88%; turns NO₃ groups"}, {"frequency_cm-1": 100, "symmetry": "B2", "allowed_in": "Raman and infrared", "gruneisen_parameter": 1.3, "slope_cm-1_per_GPa": 8.4, "kinetic_energy_and_motion": "O 70%, Cu 17%; shifts NO₃ groups"}, {"frequency_cm-1": 103, "symmetry": "B1", "allowed_in": "Raman and infrared", "gruneisen_parameter": 0.4, "slope_cm-1_per_GPa": 2.4, "kinetic_energy_and_motion": "O 56%, Cu 42%"}, {"frequency_cm-1": 111, "symmetry": "A2", "allowed_in": "Raman", "gruneisen_parameter": 1.1, "slope_cm-1_per_GPa": 7.8, "kinetic_energy_and_motion": "O 85%; shifts NO₃ groups"}, {"frequency_cm-1": 115, "symmetry": "A1", "allowed_in": "Raman and infrared", "gruneisen_parameter": 0.9, "slope_cm-1_per_GPa": 6.9, "kinetic_energy_and_motion": "O 79%, N 21%; shifts NO₃ groups"}, {"frequency_cm-1": 117, "symmetry": "B1", "allowed_in": "Raman and infrared", "gruneisen_parameter": 1.1, "slope_cm-1_per_GPa": 7.9, "kinetic_energy_and_motion": "O 82%; turns NO₃ groups"}, {"frequency_cm-1": 121, "symmetry": "A2", "allowed_in": "Raman", "gruneisen_parameter": 1.2, "slope_cm-1_per_GPa": 8.9, "kinetic_energy_and_motion": "O 79%"}, {"frequency_cm-1": 129, "symmetry": "B2", "allowed_in": "Raman and infrared", "gruneisen_parameter": 1.1, "slope_cm-1_per_GPa": 8.6, "kinetic_energy_and_motion": "O 75%, N 19%; shifts NO₃ groups"}, {"frequency_cm-1": 134, "symmetry": "B2", "allowed_in": "Raman and infrared", "gruneisen_parameter": 1.2, "slope_cm-1_per_GPa": 10.0, "kinetic_energy_and_motion": "O 78%, N 17%; shifts NO₃ groups"}, {"frequency_cm-1": 137, "symmetry": "B1", "allowed_in": "Raman and infrared", "gruneisen_parameter": 0.7, "slope_cm-1_per_GPa": 5.7, "kinetic_energy_and_motion": "O 89%; turns NO₃ groups"}, {"frequency_cm-1": 139, "symmetry": "A1", "allowed_in": "Raman and infrared", "gruneisen_parameter": 1.7, "slope_cm-1_per_GPa": 14.9, "kinetic_energy_and_motion": "O 63%, Cu 25%"}, {"frequency_cm-1": 143, "symmetry": "A1", "allowed_in": "Raman and infrared", "gruneisen_parameter": 0.8, "slope_cm-1_per_GPa": 7.5, "kinetic_energy_and_motion": "O 57%, Cu 32%"}, {"frequency_cm-1": 146, "symmetry": "B2", "allowed_in": "Raman and infrared", "gruneisen_parameter": 1.1, "slope_cm-1_per_GPa": 10.0, "kinetic_energy_and_motion": "O 71%, N 18%; shifts NO₃ groups"}, {"frequency_cm-1": 148, "symmetry": "A2", "allowed_in": "Raman", "gruneisen_parameter": 1.2, "slope_cm-1_per_GPa": 10.8, "kinetic_energy_and_motion": "O 71%, Cu 15%; shifts NO₃ groups"}, {"frequency_cm-1": 152, "symmetry": "B1", "allowed_in": "Raman and infrared", "gruneisen_parameter": 0.7, "slope_cm-1_per_GPa": 6.8, "kinetic_energy_and_motion": "O 71%, Cu 21%"}, {"frequency_cm-1": 152, "symmetry": "A1", "allowed_in": "Raman and infrared", "gruneisen_parameter": 0.5, "slope_cm-1_per_GPa": 4.8, "kinetic_energy_and_motion": "O 73%, N 15%; shifts NO₃ groups"}, {"frequency_cm-1": 153, "symmetry": "A2", "allowed_in": "Raman", "gruneisen_parameter": 0.8, "slope_cm-1_per_GPa": 8.2, "kinetic_energy_and_motion": "O 89%"}, {"frequency_cm-1": 159, "symmetry": "B2", "allowed_in": "Raman and infrared", "gruneisen_parameter": 0.5, "slope_cm-1_per_GPa": 4.6, "kinetic_energy_and_motion": "Cu 52%, O 39%"}, {"frequency_cm-1": 164, "symmetry": "B1", "allowed_in": "Raman and infrared", "gruneisen_parameter": 0.8, "slope_cm-1_per_GPa": 8.0, "kinetic_energy_and_motion": "O 62%, Cu 30%"}, {"frequency_cm-1": 182, "symmetry": "B2", "allowed_in": "Raman and infrared", "gruneisen_parameter": 0.06, "slope_cm-1_per_GPa": 0.7, "kinetic_energy_and_motion": "O 67%, Cu 25%"}, {"frequency_cm-1": 188, "symmetry": "A1", "allowed_in": "Raman and infrared", "gruneisen_parameter": 0.57, "slope_cm-1_per_GPa": 6.7, "kinetic_energy_and_motion": "O 71%, N 17%; shifts NO₃ groups"}, {"frequency_cm-1": 191, "symmetry": "B1", "allowed_in": "Raman and infrared", "gruneisen_parameter": 0.9, "slope_cm-1_per_GPa": 10.9, "kinetic_energy_and_motion": "O 80%; shifts NO₃ groups"}, {"frequency_cm-1": 195, "symmetry": "A2", "allowed_in": "Raman", "gruneisen_parameter": 0.77, "slope_cm-1_per_GPa": 9.4, "kinetic_energy_and_motion": "O 77%, Cu 16%"}, {"frequency_cm-1": 200, "symmetry": "B2", "allowed_in": "Raman and infrared", "gruneisen_parameter": 0.31, "slope_cm-1_per_GPa": 3.9, "kinetic_energy_and_motion": "O 90%; turns NO₃ groups"}, {"frequency_cm-1": 203, "symmetry": "B1", "allowed_in": "Raman and infrared", "gruneisen_parameter": 0.21, "slope_cm-1_per_GPa": 2.8, "kinetic_energy_and_motion": "O 78%, Cu 18%; turns NO₃ groups"}, {"frequency_cm-1": 207, "symmetry": "A1", "allowed_in": "Raman and infrared", "gruneisen_parameter": 0.38, "slope_cm-1_per_GPa": 4.9, "kinetic_energy_and_motion": "O 87%; turns NO₃ groups"}, {"frequency_cm-1": 212, "symmetry": "A1", "allowed_in": "Raman and infrared", "gruneisen_parameter": 0.29, "slope_cm-1_per_GPa": 3.9, "kinetic_energy_and_motion": "O 87%; turns NO₃ groups"}, {"frequency_cm-1": 220, "symmetry": "A2", "allowed_in": "Raman", "gruneisen_parameter": 0.09, "slope_cm-1_per_GPa": 1.2, "kinetic_energy_and_motion": "O 87%; turns NO₃ groups"}, {"frequency_cm-1": 220, "symmetry": "B1", "allowed_in": "Raman and infrared", "gruneisen_parameter": 0.71, "slope_cm-1_per_GPa": 9.8, "kinetic_energy_and_motion": "O 80%, N 15%; shifts NO₃ groups"}, {"frequency_cm-1": 221, "symmetry": "B2", "allowed_in": "Raman and infrared", "gruneisen_parameter": 0.25, "slope_cm-1_per_GPa": 3.5, "kinetic_energy_and_motion": "O 83%; turns NO₃ groups"}, {"frequency_cm-1": 224, "symmetry": "A2", "allowed_in": "Raman", "gruneisen_parameter": 0.47, "slope_cm-1_per_GPa": 6.6, "kinetic_energy_and_motion": "O 90%; turns NO₃ groups"}, {"frequency_cm-1": 233, "symmetry": "B1", "allowed_in": "Raman and infrared", "gruneisen_parameter": 0.13, "slope_cm-1_per_GPa": 1.9, "kinetic_energy_and_motion": "O 95%; turns NO₃ groups"}, {"frequency_cm-1": 235, "symmetry": "A2", "allowed_in": "Raman", "gruneisen_parameter": 0.22, "slope_cm-1_per_GPa": 3.3, "kinetic_energy_and_motion": "O 94%; turns NO₃ groups"}, {"frequency_cm-1": 245, "symmetry": "B1", "allowed_in": "Raman and infrared", "gruneisen_parameter": 0.62, "slope_cm-1_per_GPa": 9.6, "kinetic_energy_and_motion": "O 89%; turns NO₃ groups"}, {"frequency_cm-1": 247, "symmetry": "B2", "allowed_in": "Raman and infrared", "gruneisen_parameter": 0.92, "slope_cm-1_per_GPa": 14.3, "kinetic_energy_and_motion": "O 79%, N 20%; shifts NO₃ groups"}, {"frequency_cm-1": 276, "symmetry": "A1", "allowed_in": "Raman and infrared", "gruneisen_parameter": 0.27, "slope_cm-1_per_GPa": 4.7, "kinetic_energy_and_motion": "Cu 65%, O 30%"}, {"frequency_cm-1": 281, "symmetry": "A2", "allowed_in": "Raman", "gruneisen_parameter": 0.53, "slope_cm-1_per_GPa": 9.4, "kinetic_energy_and_motion": "O 67%, Cu 29%; stretches Cu–O"}, {"frequency_cm-1": 287, "symmetry": "A1", "allowed_in": "Raman and infrared", "gruneisen_parameter": 0.56, "slope_cm-1_per_GPa": 10.1, "kinetic_energy_and_motion": "Cu 49%, O 44%; stretches Cu–O"}, {"frequency_cm-1": 287, "symmetry": "B2", "allowed_in": "Raman and infrared", "gruneisen_parameter": 0.34, "slope_cm-1_per_GPa": 6.1, "kinetic_energy_and_motion": "Cu 78%, O 16%"}, {"frequency_cm-1": 301, "symmetry": "A2", "allowed_in": "Raman", "gruneisen_parameter": 0.4, "slope_cm-1_per_GPa": 7.5, "kinetic_energy_and_motion": "O 66%, Cu 27%; stretches Cu–O"}, {"frequency_cm-1": 315, "symmetry": "A1", "allowed_in": "Raman and infrared", "gruneisen_parameter": 0.37, "slope_cm-1_per_GPa": 7.3, "kinetic_energy_and_motion": "O 79%, Cu 16%; turns NO₃ groups"}, {"frequency_cm-1": 354, "symmetry": "B1", "allowed_in": "Raman and infrared", "gruneisen_parameter": 0.21, "slope_cm-1_per_GPa": 4.8, "kinetic_energy_and_motion": "O 84%; stretches Cu–O"}, {"frequency_cm-1": 357, "symmetry": "B1", "allowed_in": "Raman and infrared", "gruneisen_parameter": 0.29, "slope_cm-1_per_GPa": 6.6, "kinetic_energy_and_motion": "O 63%, Cu 32%; stretches Cu–O"}, {"frequency_cm-1": 358, "symmetry": "B2", "allowed_in": "Raman and infrared", "gruneisen_parameter": 0.35, "slope_cm-1_per_GPa": 7.9, "kinetic_energy_and_motion": "O 58%, Cu 38%; stretches Cu–O"}, {"frequency_cm-1": 365, "symmetry": "A2", "allowed_in": "Raman", "gruneisen_parameter": 0.21, "slope_cm-1_per_GPa": 4.8, "kinetic_energy_and_motion": "O 91%; turns NO₃ groups"}, {"frequency_cm-1": 418, "symmetry": "A2", "allowed_in": "Raman", "gruneisen_parameter": 0.07, "slope_cm-1_per_GPa": 1.9, "kinetic_energy_and_motion": "O 63%, Cu 32%; stretches Cu–O"}, {"frequency_cm-1": 420, "symmetry": "B1", "allowed_in": "Raman and infrared", "gruneisen_parameter": 0.1, "slope_cm-1_per_GPa": 2.6, "kinetic_energy_and_motion": "O 64%, Cu 32%; stretches Cu–O"}, {"frequency_cm-1": 723, "symmetry": "A2", "allowed_in": "Raman", "gruneisen_parameter": 0.1, "slope_cm-1_per_GPa": 4.4, "kinetic_energy_and_motion": "O 94%; bends NO₃ groups"}, {"frequency_cm-1": 723, "symmetry": "B1", "allowed_in": "Raman and infrared", "gruneisen_parameter": 0.09, "slope_cm-1_per_GPa": 4.2, "kinetic_energy_and_motion": "O 94%; bends NO₃ groups"}, {"frequency_cm-1": 730, "symmetry": "A2", "allowed_in": "Raman", "gruneisen_parameter": 0.07, "slope_cm-1_per_GPa": 3.3, "kinetic_energy_and_motion": "O 94%; bends NO₃ groups"}, {"frequency_cm-1": 732, "symmetry": "B1", "allowed_in": "Raman and infrared", "gruneisen_parameter": 0.08, "slope_cm-1_per_GPa": 3.6, "kinetic_energy_and_motion": "O 94%; bends NO₃ groups"}, {"frequency_cm-1": 747, "symmetry": "B2", "allowed_in": "Raman and infrared", "gruneisen_parameter": 0.04, "slope_cm-1_per_GPa": 2.1, "kinetic_energy_and_motion": "O 94%; bends NO₃ groups"}, {"frequency_cm-1": 747, "symmetry": "A1", "allowed_in": "Raman and infrared", "gruneisen_parameter": 0.05, "slope_cm-1_per_GPa": 2.4, "kinetic_energy_and_motion": "O 94%; bends NO₃ groups"}, {"frequency_cm-1": 748, "symmetry": "B1", "allowed_in": "Raman and infrared", "gruneisen_parameter": 0.05, "slope_cm-1_per_GPa": 2.4, "kinetic_energy_and_motion": "O 94%; bends NO₃ groups"}, {"frequency_cm-1": 749, "symmetry": "A2", "allowed_in": "Raman", "gruneisen_parameter": 0.06, "slope_cm-1_per_GPa": 2.6, "kinetic_energy_and_motion": "O 94%; bends NO₃ groups"}, {"frequency_cm-1": 762, "symmetry": "A1", "allowed_in": "Raman and infrared", "gruneisen_parameter": 0.06, "slope_cm-1_per_GPa": 2.9, "kinetic_energy_and_motion": "O 90%; bends NO₃ groups"}, {"frequency_cm-1": 764, "symmetry": "A2", "allowed_in": "Raman", "gruneisen_parameter": 0.07, "slope_cm-1_per_GPa": 3.5, "kinetic_energy_and_motion": "O 91%; bends NO₃ groups"}, {"frequency_cm-1": 764, "symmetry": "B2", "allowed_in": "Raman and infrared", "gruneisen_parameter": 0.07, "slope_cm-1_per_GPa": 3.2, "kinetic_energy_and_motion": "O 92%; bends NO₃ groups"}, {"frequency_cm-1": 769, "symmetry": "B1", "allowed_in": "Raman and infrared", "gruneisen_parameter": 0.09, "slope_cm-1_per_GPa": 4.5, "kinetic_energy_and_motion": "O 92%; bends NO₃ groups"}, {"frequency_cm-1": 772, "symmetry": "A1", "allowed_in": "Raman and infrared", "gruneisen_parameter": -0.01, "slope_cm-1_per_GPa": -0.7, "kinetic_energy_and_motion": "O 79%, N 21%; bends NO₃ groups"}, {"frequency_cm-1": 776, "symmetry": "B2", "allowed_in": "Raman and infrared", "gruneisen_parameter": 0.01, "slope_cm-1_per_GPa": 0.5, "kinetic_energy_and_motion": "O 80%, N 20%; bends NO₃ groups"}, {"frequency_cm-1": 781, "symmetry": "B2", "allowed_in": "Raman and infrared", "gruneisen_parameter": 0.0, "slope_cm-1_per_GPa": -0.2, "kinetic_energy_and_motion": "N 56%, O 44%; bends NO₃ groups"}, {"frequency_cm-1": 782, "symmetry": "A1", "allowed_in": "Raman and infrared", "gruneisen_parameter": 0.0, "slope_cm-1_per_GPa": 0.1, "kinetic_energy_and_motion": "N 57%, O 42%; bends NO₃ groups"}, {"frequency_cm-1": 787, "symmetry": "B2", "allowed_in": "Raman and infrared", "gruneisen_parameter": 0.04, "slope_cm-1_per_GPa": 1.9, "kinetic_energy_and_motion": "N 64%, O 36%; bends NO₃ groups"}, {"frequency_cm-1": 789, "symmetry": "A1", "allowed_in": "Raman and infrared", "gruneisen_parameter": 0.06, "slope_cm-1_per_GPa": 2.8, "kinetic_energy_and_motion": "N 59%, O 41%; bends NO₃ groups"}, {"frequency_cm-1": 789, "symmetry": "B1", "allowed_in": "Raman and infrared", "gruneisen_parameter": 0.04, "slope_cm-1_per_GPa": 1.8, "kinetic_energy_and_motion": "N 74%, O 26%; bends NO₃ groups"}, {"frequency_cm-1": 790, "symmetry": "A2", "allowed_in": "Raman", "gruneisen_parameter": 0.04, "slope_cm-1_per_GPa": 2.2, "kinetic_energy_and_motion": "N 73%, O 27%; bends NO₃ groups"}, {"frequency_cm-1": 793, "symmetry": "A1", "allowed_in": "Raman and infrared", "gruneisen_parameter": 0.05, "slope_cm-1_per_GPa": 2.3, "kinetic_energy_and_motion": "N 71%, O 29%; bends NO₃ groups"}, {"frequency_cm-1": 793, "symmetry": "B2", "allowed_in": "Raman and infrared", "gruneisen_parameter": 0.05, "slope_cm-1_per_GPa": 2.6, "kinetic_energy_and_motion": "N 68%, O 32%; bends NO₃ groups"}, {"frequency_cm-1": 795, "symmetry": "A1", "allowed_in": "Raman and infrared", "gruneisen_parameter": 0.05, "slope_cm-1_per_GPa": 2.7, "kinetic_energy_and_motion": "O 68%, N 30%; bends NO₃ groups"}, {"frequency_cm-1": 797, "symmetry": "B2", "allowed_in": "Raman and infrared", "gruneisen_parameter": 0.06, "slope_cm-1_per_GPa": 3.2, "kinetic_energy_and_motion": "O 67%, N 31%; bends NO₃ groups"}, {"frequency_cm-1": 1064, "symmetry": "B2", "allowed_in": "Raman and infrared", "gruneisen_parameter": 0.06, "slope_cm-1_per_GPa": 4.0, "kinetic_energy_and_motion": "O 97%; stretches N–O symmetrically"}, {"frequency_cm-1": 1064, "symmetry": "A1", "allowed_in": "Raman and infrared", "gruneisen_parameter": 0.07, "slope_cm-1_per_GPa": 4.7, "kinetic_energy_and_motion": "O 97%; stretches N–O symmetrically"}, {"frequency_cm-1": 1066, "symmetry": "B2", "allowed_in": "Raman and infrared", "gruneisen_parameter": 0.06, "slope_cm-1_per_GPa": 4.3, "kinetic_energy_and_motion": "O 97%; stretches N–O symmetrically"}, {"frequency_cm-1": 1067, "symmetry": "A1", "allowed_in": "Raman and infrared", "gruneisen_parameter": 0.05, "slope_cm-1_per_GPa": 3.7, "kinetic_energy_and_motion": "O 97%; stretches N–O symmetrically"}, {"frequency_cm-1": 1068, "symmetry": "B1", "allowed_in": "Raman and infrared", "gruneisen_parameter": 0.05, "slope_cm-1_per_GPa": 3.5, "kinetic_energy_and_motion": "O 98%; stretches N–O symmetrically"}, {"frequency_cm-1": 1070, "symmetry": "B2", "allowed_in": "Raman and infrared", "gruneisen_parameter": 0.04, "slope_cm-1_per_GPa": 2.7, "kinetic_energy_and_motion": "O 98%; stretches N–O symmetrically"}, {"frequency_cm-1": 1071, "symmetry": "A2", "allowed_in": "Raman", "gruneisen_parameter": 0.07, "slope_cm-1_per_GPa": 4.5, "kinetic_energy_and_motion": "O 97%; stretches N–O symmetrically"}, {"frequency_cm-1": 1073, "symmetry": "A1", "allowed_in": "Raman and infrared", "gruneisen_parameter": 0.06, "slope_cm-1_per_GPa": 3.7, "kinetic_energy_and_motion": "O 97%; stretches N–O symmetrically"}, {"frequency_cm-1": 1265, "symmetry": "B1", "allowed_in": "Raman and infrared", "gruneisen_parameter": 0.15, "slope_cm-1_per_GPa": 12.0, "kinetic_energy_and_motion": "N 74%, O 26%; stretches N–O antisymmetrically"}, {"frequency_cm-1": 1265, "symmetry": "A2", "allowed_in": "Raman", "gruneisen_parameter": 0.11, "slope_cm-1_per_GPa": 8.4, "kinetic_energy_and_motion": "N 75%, O 25%; stretches N–O antisymmetrically"}, {"frequency_cm-1": 1283, "symmetry": "B1", "allowed_in": "Raman and infrared", "gruneisen_parameter": 0.15, "slope_cm-1_per_GPa": 12.0, "kinetic_energy_and_motion": "N 75%, O 25%; stretches N–O antisymmetrically"}, {"frequency_cm-1": 1303, "symmetry": "A2", "allowed_in": "Raman", "gruneisen_parameter": 0.14, "slope_cm-1_per_GPa": 11.2, "kinetic_energy_and_motion": "N 72%, O 28%; stretches N–O antisymmetrically"}, {"frequency_cm-1": 1304, "symmetry": "A1", "allowed_in": "Raman and infrared", "gruneisen_parameter": 0.14, "slope_cm-1_per_GPa": 11.6, "kinetic_energy_and_motion": "N 72%, O 28%; stretches N–O antisymmetrically"}, {"frequency_cm-1": 1340, "symmetry": "B2", "allowed_in": "Raman and infrared", "gruneisen_parameter": 0.09, "slope_cm-1_per_GPa": 7.4, "kinetic_energy_and_motion": "N 71%, O 28%; stretches N–O antisymmetrically"}, {"frequency_cm-1": 1353, "symmetry": "B1", "allowed_in": "Raman and infrared", "gruneisen_parameter": 0.07, "slope_cm-1_per_GPa": 6.0, "kinetic_energy_and_motion": "N 72%, O 28%; stretches N–O antisymmetrically"}, {"frequency_cm-1": 1367, "symmetry": "A2", "allowed_in": "Raman", "gruneisen_parameter": 0.15, "slope_cm-1_per_GPa": 12.5, "kinetic_energy_and_motion": "N 73%, O 27%; stretches N–O antisymmetrically"}, {"frequency_cm-1": 1455, "symmetry": "A2", "allowed_in": "Raman", "gruneisen_parameter": 0.0, "slope_cm-1_per_GPa": -0.1, "kinetic_energy_and_motion": "N 69%, O 31%; stretches N–O antisymmetrically"}, {"frequency_cm-1": 1456, "symmetry": "A1", "allowed_in": "Raman and infrared", "gruneisen_parameter": 0.0, "slope_cm-1_per_GPa": 0.2, "kinetic_energy_and_motion": "N 69%, O 31%; stretches N–O antisymmetrically"}, {"frequency_cm-1": 1483, "symmetry": "B1", "allowed_in": "Raman and infrared", "gruneisen_parameter": 0.03, "slope_cm-1_per_GPa": 2.6, "kinetic_energy_and_motion": "N 69%, O 31%; stretches N–O antisymmetrically"}, {"frequency_cm-1": 1486, "symmetry": "B2", "allowed_in": "Raman and infrared", "gruneisen_parameter": 0.0, "slope_cm-1_per_GPa": 0.1, "kinetic_energy_and_motion": "N 68%, O 32%; stretches N–O antisymmetrically"}, {"frequency_cm-1": 1499, "symmetry": "A1", "allowed_in": "Raman and infrared", "gruneisen_parameter": 0.01, "slope_cm-1_per_GPa": 1.2, "kinetic_energy_and_motion": "N 66%, O 34%; stretches N–O antisymmetrically"}, {"frequency_cm-1": 1508, "symmetry": "B2", "allowed_in": "Raman and infrared", "gruneisen_parameter": 0.02, "slope_cm-1_per_GPa": 1.6, "kinetic_energy_and_motion": "N 66%, O 34%; stretches N–O antisymmetrically"}, {"frequency_cm-1": 1528, "symmetry": "A1", "allowed_in": "Raman and infrared", "gruneisen_parameter": -0.02, "slope_cm-1_per_GPa": -2.1, "kinetic_energy_and_motion": "N 65%, O 35%; stretches N–O antisymmetrically"}, {"frequency_cm-1": 1530, "symmetry": "B2", "allowed_in": "Raman and infrared", "gruneisen_parameter": -0.01, "slope_cm-1_per_GPa": -1.1, "kinetic_energy_and_motion": "N 65%, O 35%; stretches N–O antisymmetrically"}], "bulk_modulus_GPa": 16, "percent_change_of_axes_for_1_percent_of_volume": {"a": 0.24, "b": 0.24, "c": 0.52}}, "ground_state": {"method": "r²SCAN", "program": "dft", "energy_above_hull_meV_per_atom": 0, "magnetic_order": "antiferromagnetic"}, "notes_on_the_results": {"notes": ["In its harmonic spectrum, by frozen waves, a mode at Γ or on the zone's boundary is too soft, beside the calculation's noise, to be sure of its frequency or that it's real.", "The remaining notes are on the crystal's structure and ground state.", "Without a U, the gap in r²SCAN of a compound with moments on an open d shell can be several times too narrow."]}, "run_times": {"this_property": ["r²SCAN relaxation in a fixed cell, 8 runs (36 atoms, 96 k-points, spin-polarised): from 1.7 min (3 steps) to 4.0 min (7 steps) on 16 vCPUs (AMD EPYC), summing to 21 min.", "r²SCAN finite-difference Γ-point phonons with their ground state, 4 runs (36 atoms, spin-polarised): from 43 min (48 k-points) to 2.9 h (200 k-points) on 16 vCPUs, summing to 6.3 h.", "Together these used 107 vCPU-hours."]}}